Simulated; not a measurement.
{"formula": "TiNb3In", "space_group": "C2/m", "property": "plasma frequency and Fermi velocity", "method": {"name": "r²SCAN", "program": "The DFT code and BoltzTraP2 26.3.1", "known_error": "In our tests on 28 metals, its plasma frequencies missed the measured ones by 13% in the median and were mostly too high, most of all in the magnets Fe and FeSn, at 1.7 and 2.6 times the measured."}, "notes": ["BoltzTraP2 interpolated the bands from 2507 irreducible k-points. The sums over the Fermi surface are at 300 K, without spin–orbit coupling. The plasma frequency is Drude's, unscreened. All electrons are taken to have one mean free path λ, which isn't calculated. Correlations that make electrons heavier are left out."], "values": {"plasma_frequency_eV": 2.92, "rms_fermi_velocity_1e5_m_per_s": 2.74, "resistivity_times_mean_free_path_1e-16_ohm_m2": 17.2, "lowest_plasma_frequency_eV": 2.66, "highest_plasma_frequency_eV": 3.33, "resistivity_times_mean_free_path_along_best_axis_1e-16_ohm_m2": 13.3, "resistivity_times_mean_free_path_along_worst_axis_1e-16_ohm_m2": 21.2}, "structure": {"cell": {"a": 14.151, "b": 4.764, "c": 5.781, "beta": 108.43}, "sites": [["Ti", "4i", 0.2114, 0, 0.3147], ["Nb", "4i", 0.2107, 0, 0.8094], ["Nb", "4i", 0.395, 0, 0.1126], ["Nb", "4i", 0.3986, 0, 0.6161], ["In", "2a", 0, 0, 0], ["In", "2c", 0, 0, 0.5]], "relaxed_in": "r²SCAN", "starting_structure": "a calculated one from the Alexandria database"}, "ground_state": {"method": "r²SCAN", "program": "dft", "energy_above_hull_meV_per_atom": 85, "magnetic_order": "none"}, "notes_on_the_results": {"notes": ["The plasma frequency is 3.33 eV at 2° from c, 2.73 along b and 2.66 at 2° from the normal to the bc plane, with a root mean square of 2.92. On their own k-mesh, these sums have 0.80 states per eV and atom at the Fermi level.", "The resistivity times λ is 13.3 × 10⁻¹⁶ Ω m² at 2° from c, 19.1 along b and 21.2 at 2° from the normal to the bc plane, with a harmonic mean of 17.2."]}, "run_times": {"this_property": ["r²SCAN single point with band energies, 8 runs (10 atoms, 240 k-points): from 18 s (bands at 119 k-points) to 44 s (bands at 352 k-points) on 16 vCPUs, summing to 4.2 min.", "BoltzTraP2, band interpolation and Boltzmann transport, 4 runs (10 atoms, 8 bands): from 3 s (119 irreducible k-points) to 29 s (2,507 irreducible k-points) on 4 vCPUs (Intel Xeon), summing to 40 s.", "Together these used 70 vCPU-minutes."]}}